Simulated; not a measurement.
{"film": "amorphous In–Ga–Zn oxide (In:Ga:Zn = 2:1:1)", "defect": "one added H", "method": "Plane-wave PAW DFT in VASP 6.6.1, with the potentials In_d, Ga_d_GW, Zn, O and H, at 450 eV, in a periodic amorphous cell of about 72 metal atoms, made self-consistent at the one k-point (¼, ¼, ¼). Each run begins with a rough one in PBEsol, which in a charged cell gives a BRMIX warning, as it starts from neutral atoms. Every run is a single point at a structure that r²SCAN relaxed in our DFT code, in a cell that a learned potential had quenched. A defect's structure is a minimum from a search about one site. It needn't be the lowest there, nor its charge the stable one. The cell has one defect for about 100 O, and a uniform background cancels any charge. Its O are matched to the perfect film's by the least movement, which also names any vacant site, and a distance from the defect is from the nearest of that site and its H. The O K edge is the absorption of X-rays by one O's 1s electron, in the dipole approximation, as the mean of three polarisations. The cell is made self-consistent, without spin, with a whole 1s electron or half of one taken from that O and from the cell, in the meta-GGA r²SCAN or LAK. With that density held, the empty levels are found at four special k-points. A line's energy is its level, plus the cost in total energy of the whole hole in the same functional, plus one constant for each method, which puts crystalline ZnO's highest peak at 537.6 eV, the median of seven published spectra, which span 1.1 eV. Lines are Gaussians, 1 eV wide at half height, and there are no vibrations or excitations of a second electron. Everything is for 528 to 548 eV. The edge is where the cross-section first reaches 0.25 Mb, the mean energy is weighted by it, and a peak is a maximum that stands out by 3% of the highest. An initial-state shift is the depth of r²SCAN's 1s level with no hole, less the mean in the perfect cell. For that, the levels of the half of the atoms that lie furthest from the defect are aligned with the perfect cell's. The O is the hydroxyl's, or at a vacancy the one within 4 Å whose level the vacancy changes most, up or down. It's compared with the O at the same site of the perfect film. A film's spectrum would be the mean over all its O. The initial-state shifts aren't corrected for the charged defect's periodic images or background. In, Ga and Zn count as bonded to O within 2.65, 2.35 and 2.5 Å, and to H within 2.45, 2.2 and 2.25, and H to O within 1.3.", "film's_making": "The film is modelled by 8 cubic, periodic and stoichiometric cells of 171 atoms, with no surface and no hydrogen of their own. A learned potential cooled each from a melt, at 10 K/ps from 1,900 to 700 K, at no pressure. r²SCAN relaxed the cells to zero pressure, though a cube keeps a shear stress of about 1 GPa, and aged them: it put a vacancy (neutral, and +2) or a proton at each O, or a hydride beside each metal atom, relaxed, undid that and relaxed again, and kept any form that was over 0.04 eV lower with no O–O or metal–metal bond. A wider search can still find lower ones. A sputtered or ALD film isn't made so, and its structure may differ.", "known_errors": "At three sites in r²SCAN with a whole hole, a 3×3×3 mesh in place of the four k-points changed the cross-section by 1% on average, and moved the edge and peaks by at most 0.1 eV, though a faint peak can come or go. No larger cell was tried, and no second code has repeated a spectrum.", "lab_check": "Six measured peaks of crystalline β-Ga₂O₃, In₂O₃ and Mg(OH)₂ were compared with our nearest ones. On the scale that we had fixed beforehand, from the highest peaks of ZnO and MgO, r²SCAN's with a whole hole were 1.0 eV off on average, or 30% of the peaks' spacing, which misses our bar of 15%. That matched different peaks of MgO, so after seeing the spectra we set the scale here on ZnO alone. On it the miss is 0.5 eV (15%) with a whole hole in either functional, which is no fresh test. Half a hole does as well on the oxides, but gives no separate first peak in the hydroxide. The heights weren't checked, and we found no measured spectrum of a film like these or of a defect.", "series": "O K edges: added H atoms in amorphous In–Ga–Zn oxide (In:Ga:Zn = 2:1:1)", "cell": {"name": "cell 7, site 111", "atoms_with_no_defect": "In36 Ga18 Zn18 O99", "side_Å": 13.11, "film's_density_g/cm³": 6.1}, "charge": "+1", "hydrogen_is": "a hydroxyl", "atoms_within_4_Å_of_the_defect_or_described_below,_by_their_numbers_in_this_cell,_xyz_in_Å": "H 171: 0.00 0.00 0.00; O 170: 0.69 0.74 0.07; O 137: -0.98 -1.19 -0.18; Ga 49: 0.45 1.47 -1.75; Zn 61: 1.80 -0.50 1.61; In 23: -0.04 1.88 1.90; Ga 47: -0.09 -2.73 0.10; Zn 58: -1.89 -0.85 -1.84; O 126: 0.79 -0.10 -2.66; O 134: -1.33 1.84 -1.76; O 148: -2.03 1.19 1.65; O 111: 0.58 0.22 3.02; In 1: -2.74 -1.03 1.08; O 159: 0.96 -2.51 1.68; In 12: 2.23 -1.30 -1.84; O 125: 2.99 -1.13 0.19; In 21: -2.66 2.04 -0.16; O 162: -3.31 0.01 -0.72; O 94: 1.32 -3.01 -1.05; O 107: 0.01 3.46 0.46; O 119: -1.69 -1.92 2.78; O 144: 1.61 2.86 -2.03", "O": "atom 170", "is": "a hydroxyl's O", "neighbours_(and_how_many_O_each_metal_has)": "Ga at 1.98 Å (4 O), Zn at 2.26 Å (5 O), In at 2.28 Å (6 O); H at 1.016 Å", "from_the_defect_Å": 1.02, "in_the_perfect_film": "Ga at 1.86 Å (4 O), Zn at 2.04 Å (5 O), In at 2.18 Å (6 O), In at 2.46 Å (6 O)", "moved_from_there_Å": 0.46, "initial-state_shift_in_r²SCAN_eV": 0.88, "of_which_the_change_from_the_perfect_film_eV": 1.25, "absorption_in_the_perfect_film": {"cross-section_in_Mb_at_every_0.5_eV_from_528_eV": {"r²SCAN, whole hole": "0.00 0.00 0.00 0.00 0.00 0.02 0.07 0.16 0.28 0.41 0.55 0.70 0.75 0.75 0.86 0.88 0.91 1.00 1.04 1.07 1.07 0.88 0.71 0.61 0.51 0.45 0.41 0.38 0.37 0.36 0.35 0.33 0.31 0.32 0.33 0.30 0.26 0.25 0.26 0.28 0.30", "r²SCAN, half a hole": "0.00 0.00 0.00 0.01 0.03 0.06 0.12 0.20 0.29 0.38 0.50 0.62 0.63 0.68 0.81 0.84 0.90 1.01 1.12 1.34 1.41 1.23 1.04 0.87 0.74 0.65 0.55 0.50 0.49 0.48 0.45 0.40 0.39 0.40 0.37 0.32 0.30 0.29 0.31 0.33 0.33", "LAK, whole hole": "0.00 0.00 0.00 0.00 0.01 0.03 0.08 0.16 0.27 0.39 0.53 0.68 0.74 0.75 0.85 0.88 0.91 0.99 1.00 1.03 1.03 0.84 0.67 0.57 0.50 0.44 0.40 0.38 0.36 0.36 0.34 0.32 0.32 0.32 0.31 0.28 0.24 0.24 0.25 0.27 0.28"}, "peaks_in_eV_(and_Mb)": {"r²SCAN, whole hole": "537.8 (1.09)", "r²SCAN, half a hole": "537.8 (1.42)", "LAK, whole hole": "537.7 (1.05)"}, "edge_eV": {"r²SCAN, whole hole": 531.89, "r²SCAN, half a hole": 531.78, "LAK, whole hole": 531.9}, "mean_energy_eV": {"r²SCAN, whole hole": 538.32, "r²SCAN, half a hole": 538.66, "LAK, whole hole": 538.3}}, "absorption_with_the_defect": {"cross-section_in_Mb_at_every_0.5_eV_from_528_eV": {"r²SCAN, whole hole": "0.00 0.00 0.00 0.00 0.00 0.00 0.00 0.00 0.01 0.04 0.12 0.23 0.36 0.53 0.69 0.80 0.87 1.03 1.02 0.90 1.05 1.38 1.53 1.34 1.06 0.90 0.78 0.64 0.55 0.46 0.37 0.34 0.34 0.36 0.39 0.39 0.37 0.33 0.28 0.23 0.21", "r²SCAN, half a hole": "0.00 0.00 0.00 0.00 0.00 0.00 0.00 0.01 0.04 0.08 0.15 0.22 0.32 0.42 0.54 0.61 0.71 0.91 0.93 0.95 1.09 1.06 1.14 1.27 1.19 1.11 1.11 1.16 1.16 0.93 0.68 0.57 0.53 0.52 0.52 0.51 0.48 0.40 0.31 0.27 0.26", "LAK, whole hole": "0.00 0.00 0.00 0.00 0.00 0.00 0.00 0.00 0.01 0.04 0.10 0.20 0.33 0.47 0.65 0.79 0.86 1.01 1.07 0.94 1.00 1.31 1.53 1.38 1.07 0.87 0.74 0.61 0.53 0.46 0.38 0.34 0.33 0.34 0.37 0.39 0.37 0.33 0.28 0.23 0.21"}, "peaks_in_eV_(and_Mb)": {"r²SCAN, whole hole": "536.7 (1.06), 538.9 (1.53), 545.3 (0.40)", "r²SCAN, half a hole": "539.5 (1.27), 541.7 (1.18)", "LAK, whole hole": "536.8 (1.08), 539.0 (1.53), 545.5 (0.39)"}, "edge_eV": {"r²SCAN, whole hole": 533.58, "r²SCAN, half a hole": 533.65, "LAK, whole hole": 533.7}, "mean_energy_eV": {"r²SCAN, whole hole": 539.45, "r²SCAN, half a hole": 540.14, "LAK, whole hole": 539.49}}, "change_from_the_perfect_film_eV": {"edge": {"r²SCAN, whole hole": 1.69, "r²SCAN, half a hole": 1.87, "LAK, whole hole": 1.8}, "mean energy": {"r²SCAN, whole hole": 1.13, "r²SCAN, half a hole": 1.47, "LAK, whole hole": 1.19}}, "run_times": ["r²SCAN ground state, with core levels and field gradients, in VASP, 2 runs (171 to 172 atoms): 644 to 897 s each on 16 vCPUs (AMD EPYC, Intel Xeon).", "r²SCAN single point with a core hole, and its absorption at that density, in VASP, 2 runs (171 to 172 atoms): 1,722 to 1,917 s each on 16 vCPUs (AMD EPYC).", "r²SCAN single point with half a core hole, and its absorption at that density, in VASP, 2 runs (171 to 172 atoms): 1,620 to 3,287 s each on 16 vCPUs (AMD EPYC).", "LAK single point with a core hole, and its absorption at that density, in VASP, 2 runs (171 to 172 atoms): 2,765 to 3,360 s each on 16 vCPUs (AMD EPYC).", "LAK ground state, with core levels and field gradients, in VASP, 2 runs (171 to 172 atoms): 663 to 830 s each on 16 vCPUs (AMD EPYC, Intel Xeon)."]}